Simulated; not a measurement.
{"formula": "CdZn3Te4", "space_group": "P-43m", "property": "refractive index and optical absorption", "method": {"name": "r²SCAN+rVV10 by independent particles, moved to HSE06's gap, without excitons, local fields, phonons or spin–orbit coupling", "program": "dft", "known_error": "In our tests on 54 crystals with direct gaps over 1.2 eV, it missed the refractive index measured below the gap by 3% on average, while Abbe numbers were about a quarter too high, and absorption near the edge was often only half the measured."}, "notes": ["The onsets share the error of HSE06's gap. In our tests on 150 semiconductors to which it gave 1 to 4 eV, HSE06 missed the measured gap by 0.3 eV on average, and was up to about 1 eV too narrow in ionic ones.", "The remaining notes are on the crystal's structure and ground state.", "The gap in r²SCAN+rVV10 is typically 20 to 30% too narrow, by our tests.", "With spin–orbit coupling a gap in r²SCAN+rVV10 is usually too narrow, so it needn't be nearer the real one than the gap without."], "caution": "Some of these results are doubtful; see the notes after them.", "structure": {"cell": {"a": 6.192}, "sites": [["Cd", "1a", 0, 0, 0], ["Zn", "3c", 0, 0.5, 0.5], ["Te", "4e", 0.2598, 0.2598, 0.2598]], "relaxed_in": "r²SCAN+rVV10", "starting_structure": "an ordered model of a disordered alloy, made by putting other elements into a structure from the Materials Project or the Crystallography Open Database and relaxing it with the learned potential PET-OMat"}, "values": {"refractive_index_at_long_wavelengths": 2.72, "electronic_permittivity": 7.39, "refractive_index_at_589_nm": 3.09, "abbe_number": null, "onset_of_direct_absorption_at_1_per_μm_eV": 2.08, "onset_above_band_gap_eV": 0.03, "onset_of_direct_absorption_at_10_per_μm_eV": 3.17, "direct_absorption_at_589_nm_per_μm": 1.4, "efficiency_of_an_ideal_solar_cell_0.5_μm_thick_by_direct_absorption_percent": 20.2}, "ground_state": {"method": "r²SCAN+rVV10", "program": "dft", "energy_above_hull_meV_per_atom": 11, "magnetic_order": "none"}, "notes_on_the_results": {"notes": ["Every transition is moved up by 0.47 eV, which makes the least direct gap 2.04 eV, as in HSE06. That is also its band gap.", "The transition across r²SCAN+rVV10's least direct gap, at Γ, is allowed: its Kane energy 2|p|²/m is 12.71 eV, as a mean over polarisations. That is summed over the 3 transitions within about 0.03 eV of the lowest.", "Up to 9 eV, the mean ε₂, smoothed, has peaks of 20 at 5.3 eV and 9.7 at 6.7 eV.", "Light of 589 nm lies above the direct gap, so the index there is the real part of a complex one, which we haven't tested and which can change fast with the wavelength. The index rises by 0.2050 from 656 to 486 nm, for an Abbe number of 10.2, which doesn't count, since the crystal absorbs at or near those wavelengths.", "Sunlight (AM1.5G) offers 13.6 mA/cm² above the band gap of 2.04 eV, of which a film 500 nm thick on a mirror, with no reflection at its front, absorbs 12.6. With only the radiative loss of a perfect absorber with that gap, a film's efficiency would be 20.2%.", "Spin–orbit coupling, which is left out, narrows the least direct gap by 0.30 eV, and may move the onsets by as much. The absorption at 589 nm could then be much stronger. A solar cell's efficiency could be far from this one."]}, "run_times": {"this_property": ["HSE06 single point with band energies (8 atoms, 54 k-points, bands at 1 k-point): 24 s on 16 vCPUs (AMD EPYC).", "r²SCAN+rVV10 single point with independent-particle optics, 2 runs (8 atoms, 5×5×5 k-mesh): 21 s (1 k-point for the optics, 16 empty bands) and 1.9 min (43 empty bands) on 4 vCPUs (AMD EPYC).", "Together these used 15 vCPU-minutes."]}}